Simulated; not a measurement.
{"formula": "Rh2S3", "space_group": "Pbcn", "property": "the paramagnet's gap, local moments and mass enhancement, from its d electrons' repulsion", "method": {"name": "DFT+DMFT, starting from the crystal as relaxed in r²SCAN", "program": "w2dynamics 1.1.5; Quantum ESPRESSO 7.5; TRIQS 4.0.2", "settings": {"double_counting": "fixed", "kelvin": 600, "anion_u": true}, "run_in": "r²SCAN+DMFT at 600 K with a fixed double counting", "by_quantity": ["band gap: r²SCAN+DMFT at 600 K with a fixed double counting, paramagnetic"], "in_general": "Dynamical mean-field theory solves open d shells' density–density repulsion by quantum Monte Carlo, without magnetic order, spin–orbit coupling or correlations between atoms. It starts from DFT, with a fixed U lowering anions' p levels. U is from linear response (±0.5 eV), and J 70% of the atom's. Gaps are mostly within 1 eV of measurement (Fe₂O₃'s is nearly doubled), γ within about threefold. Some Mott insulators stay metallic. Its bands are r²SCAN's, or PBEsol's if that loop fails, lets a d count run away or loses a high spin. In our tests, whose pseudopotentials kept their model core charges, its gaps on r²SCAN's and PBEsol's bands differed by up to about 0.8 eV, either way. On r²SCAN's bands with those pseudopotentials, over a third of the high-spin oxides of Mn, Fe and Co didn't settle, and so got no values. On PBEsol's, the fluoride MnF₂'s gap is 2 to 4 eV too narrow. Quantum ESPRESSO gives the bands and U. TRIQS gives the orbitals and lattice sums, and w2dynamics the Monte Carlo, which TRIQS repeats. Our own scripts run the loop, fit the self-energy, and derive gaps, masses and γ.", "caveats": ["A broad band may give none, though it holds many states. The gap is found from a self-energy that is continued from imaginary frequencies, so gaps that differ by under about 0.4 eV may differ only by noise.", "Hund's coupling, the double counting and the use of a U on anions were chosen here to suit measured gaps, masses and heat capacities, perhaps including this crystal's."]}, "structure": {"cell": {"a": 8.513, "b": 6.005, "c": 6.163}, "sites": [["Rh", "8d", 0.1064, 0.2487, 0.0327], ["S", "4c", 0, 0.548, 0.25], ["S", "8d", 0.1515, 0.1092, 0.3935]], "relaxed_in": "r²SCAN", "starting_structure": "a measured one from the Crystallography Open Database"}, "values": {"paramagnet's_state_by_DMFT_(insulator_semimetal_bad_metal_damped_metal_or_Fermi_liquid)": "insulator", "paramagnet's_gap_by_DMFT_in_eV": 0.7, "magnetic_ions'_share_of_the_states_at_the_poorer_edge_of_the_gap_by_DMFT_taken_as_0_if_there_is_no_gap_or_a_wide_band_sets_it_in_%": 0, "mass_enhancement_by_DMFT": null, "electronic_heat_capacity_coefficient_γ_by_DMFT_per_formula_unit_in_mJ/(mol_K²)": null, "paramagnet's_largest_lasting_local_moment_along_one_axis_by_DMFT_in_μB": 0, "largest_instantaneous_local_moment_along_one_axis_by_DMFT_in_μB": 1.19}, "notes_on_the_results": {"notes": ["DFT+DMFT of the paramagnet at 600 K, by w2dynamics and TRIQS on Quantum ESPRESSO's r²SCAN bands without spin (with a GGA's pseudopotentials, remade without their model core charges). The p levels are lowered by a fixed U, from linear response in other compounds: 3 eV on S. The d shells have U from linear response in PBEsol and J at 70% of the free atom's: 5.0 and 0.67 eV for Rh. The double counting is fixed at the bands' own d counts, which holds the shells near those, in place of the density's feedback.", "The paramagnet is an insulator, with a gap of 0.7 eV, where the bands have a gap of 0.6 eV. In their nearest 0.5 eV, the main bodies of states are 39% Rh d on the filled side and 62% Rh d on the empty one. They begin 0.3 eV further apart than the gap's edges, so the few states that set it may be of another kind.", "Rh's d shell holds 7.96 electrons with its share of the bonds (7.95 in the bands), and that number fluctuates by ±0.84. Electrons in each orbital, lowest level first: t₂g 1.92; t₂g 1.94; t₂g 1.95; eg 1.06; eg 1.10.", "Rh's moment is 1.19 μB at any instant, as a root mean square along one axis, and 0.00 μB of that lasts rather than being screened. Its d states peak at about −2.4 and +1.2 eV from the middle of the gap. Peaks that lie over 1 eV away are rough, and may merge. A broad band may give none, though it holds many states. The gap is found from a self-energy that is continued from imaginary frequencies, so gaps that differ by under about 0.4 eV may differ only by noise."], "on_the_method": {"caveats": ["In their nearest 0.5 eV, the main bodies of states are 39% Rh d on the filled side and 62% Rh d on the empty one. They begin 0.3 eV further apart than the gap's edges, so the few states that set it may be of another kind."]}}, "run_times": {"this_calculation": ["Quantum ESPRESSO, DFPT@PBEsol linear-response Hubbard U with its ground state (20 atoms, 1 perturbed atom, coarse k- and q-meshes): 4.6 min on 16 vCPUs (AMD EPYC)."]}}